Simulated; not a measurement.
{"material": "amorphous SiO₂/largely crystalline HfO₂ with an oxide layer of 75% U and 25% Al", "family": "dipole layers between amorphous silica and largely crystalline hafnia", "design": {"dopant": "U", "codopant": "Al", "share": 25}, "added_cations_1e14_per_cm2": {"Al": 1.81, "U": 5.44}, "method": "Learned potentials made this structure. NEP89 quenched the two films, and PET-MAD relaxed them, and then, with every mass set to 25 u, melted the middle of the stack at 5000 K, held it at 3200 K for 4.5 ps, cooled it to 1400 K in 9 ps and then to 100 K, and relaxed it. r²SCAN at 500 eV (PAW, Γ point, dipole correction) then relaxed it for up to 12 steps, towards 0.12 eV/Å. Atoms tagged 0 stayed where the potentials put them, and those tagged 2 moved as one body. The undoped stacks' and crystalline oxides' values were calculated beforehand in the DFT code, with the same PAW files. A threshold shift is the vacuum step of a blank, which is the same stack with a layer of HfO₂, less this stack's.", "check_against_measurements": "This method missed its check: for six elements, differences between mean shifts were 0.32 V off, where 0.25 was allowed and predicting no change gives 0.44. That supports a large change's direction, and not its size. The other quantities are unchecked. Measured with Al alone, in other stacks: +40 mV for each 10¹⁴/cm² (Suarez-Segovia et al., IEEE Electron Device Letters), and +0.12 V for 0.56 nm of its oxide (Zheng et al., IEEE Transactions on Electron Devices, 2022). No measured shift was compared for U.", "limits": "There is no silicon channel, gate metal or fixed charge, and the layer was put at the interface by hand. The potentials have no explicit long-range electrostatics. PET-MAD's energies favour large dipoles more than r²SCAN's do, so it probably exaggerates differences between layers. The slab's free faces can set its gap. The melt's height is fixed by an assumed volume for each oxide, which the added thickness mostly repeats.", "note": "This is one small glass. Its step scatters from glass to glass by 0.6 to 1.2 V, depending on the layer, so only the mean of many is a prediction. A state's shares are as the DFT code divides it among the atoms, and another division would give other shares.", "zero_of_the_shifts": "The blank only adds HfO₂ to HfO₂, which should shift nothing, yet its vacuum step lies 0.26 ± 0.05 V from that of the stack with no layer, for an unknown cause. So the zero of these shifts is unsure by about that much, and those from the blank were mostly more negative than the measured ones. This layer's mean shift is negative from the blank and positive from the stack with no layer, so the calculation doesn't show which way it moves a threshold.", "threshold_shift_of_all_cells_V": {"mean": -0.113, "standard_error": 0.063, "cells": 118, "mean_from_the_stack_with_no_layer": 0.161}, "r2SCAN": {"vacuum_step_hafnia_less_silica_eV": -2.052, "slab_gap_eV": 2.026, "highest_filled_state_shares": {"O": 0.78, "Si": 0.02, "Hf": 0.0, "U": 0.2, "Al": 0.0}, "lowest_empty_state_shares": {"O": 0.1, "Si": 0.0, "Hf": 0.0, "U": 0.9, "Al": 0.0}, "threshold_shift_V": 1.284, "largest_force_left_eV_per_angstrom": 0.414, "dopants": {"Al": {"effective_coordination_number": 4.5, "oxygen_bond_angstrom": 1.809, "share_of_its_oxygens_on_Si": 0.11, "share_of_its_oxygens_on_Hf": 0.78}, "U": {"effective_coordination_number": 4.21, "oxygen_bond_angstrom": 1.989, "share_of_its_oxygens_on_Si": 0.25, "share_of_its_oxygens_on_Hf": 0.29}}, "Si_O_Si_bridges": 44, "oxygens_on_one_Si": 8, "O_O_bonds": 0}, "structure_from_the_learned_potentials": {"cell_angstrom": [10.5, 10.5, 30.0], "elements": "O Si Si O O Si Si O O Si O O O O O O Si Si O O O O O Si O O O O O Si O O Si Si Si O O O O O Si O Si O O Si O Si O O O O O O Si Si Si O Si O Si O O O O O Si Si Si O O O O O Hf O O O O O Hf O Hf O Hf O O O O Hf O O O O O Hf O Hf Hf O Hf O O Hf Hf O O O O Hf O O Hf O O Hf Hf O Hf Hf O Hf Hf O O O Hf O O O O Hf O Hf O O Hf Hf O O O O O O U O O O O O O O O U O O O O O O O O O O Al Al U U O O U U O", "tags": "10001001011011011111001100001111101001110010110010011001110010110010011122221221212122121122222112222121121211221221121211111121211221122211111111111111111111111111111111111", "positions_angstrom": [[0.596, 4.196, 10.035], [0.858, 0.258, 6.495], [0.683, 7.931, 6.147], [0.767, 7.976, 7.778], [4.567, 5.258, 12.386], [5.648, 7.048, 6.402], [1.409, 3.101, 6.56], [5.685, 7.661, 11.959], [6.904, 7.275, 5.35], [5.138, 9.349, 15.725], [3.344, 8.601, 12.174], [8.52, 2.298, 8.023], [3.05, 3.06, 12.652], [5.415, 10.276, 11.732], [2.857, 6.079, 7.867], [2.633, 4.636, 16.859], [2.233, 7.914, 11.241], [3.616, 4.386, 13.368], [8.656, 7.736, 11.094], [1.907, 8.991, 10.093], [10.346, 3.455, 6.302], [1.143, 9.414, 5.613], [1.511, 1.013, 13.241], [9.231, 9.243, 11.004], [4.306, 6.373, 5.746], [8.108, 4.556, 6.801], [7.948, 8.412, 7.434], [8.141, 2.042, 5.55], [1.448, 8.969, 14.36], [7.711, 2.642, 9.419], [9.466, 5.33, 11.593], [2.493, 6.558, 10.428], [5.483, 6.157, 11.411], [8.178, 8.204, 5.814], [6.549, 0.046, 10.604], [1.36, 10.481, 8.018], [1.685, 6.778, 5.62], [1.879, 2.013, 10.67], [6.277, 9.474, 9.405], [5.008, 5.087, 17.614], [8.206, 0.493, 6.103], [6.148, 6.028, 7.55], [10.008, 3.867, 11.179], [6.993, 0.261, 7.198], [0.296, 3.17, 12.413], [4.892, 8.939, 12.538], [1.627, 2.932, 8.147], [8.802, 3.104, 6.626], [9.941, 9.424, 9.555], [5.395, 8.51, 7.131], [6.852, 3.969, 9.052], [8.802, 2.943, 10.591], [4.89, 6.158, 9.881], [9.749, 0.4, 6.617], [2.838, 5.842, 6.273], [1.877, 3.284, 9.664], [8.372, 6.201, 10.759], [6.988, 5.614, 11.336], [6.639, 9.308, 7.867], [1.596, 1.596, 5.927], [1.689, 2.264, 12.295], [2.412, 4.269, 5.988], [8.003, 10.26, 11.205], [6.648, 1.536, 9.956], [9.667, 7.594, 5.624], [8.064, 9.692, 5.108], [3.399, 5.743, 9.389], [0.899, 9.18, 8.868], [7.376, 5.182, 8.118], [8.379, 5.996, 9.127], [3.058, 6.896, 15.21], [3.232, 4.164, 9.699], [4.649, 6.667, 23.08], [4.319, 8.416, 24.891], [3.17, 10.167, 24.465], [7.127, 4.917, 24.845], [9.211, 3.06, 19.521], [9.572, 8.42, 24.888], [7.17, 10.17, 22.885], [8.98, 4.741, 17.458], [0.506, 1.417, 23.359], [3.428, 6.576, 19.202], [5.763, 4.916, 23.367], [8.551, 1.164, 20.872], [3.173, 3.166, 24.463], [1.875, 4.922, 24.841], [3.552, 3.148, 19.086], [7.176, 6.661, 22.883], [1.098, 4.15, 18.959], [7.287, 10.037, 20.703], [4.646, 3.167, 23.072], [4.645, 10.169, 23.081], [9.897, 6.67, 23.075], [1.874, 1.417, 24.831], [9.571, 4.922, 24.892], [9.795, 8.346, 19.262], [6.094, 8.376, 21.19], [8.426, 6.667, 24.468], [5.761, 1.419, 23.37], [9.569, 1.413, 24.887], [8.424, 3.168, 24.473], [5.143, 9.061, 14.118], [1.921, 3.171, 22.879], [1.973, 3.161, 20.604], [4.808, 1.515, 19.61], [7.176, 3.167, 22.887], [7.035, 6.677, 15.906], [9.897, 3.171, 23.083], [0.635, 4.908, 21.252], [9.715, 1.13, 19.117], [9.89, 10.167, 23.07], [7.13, 8.416, 24.837], [9.74, 5.011, 19.357], [1.921, 10.164, 22.878], [1.925, 6.666, 22.879], [7.649, 2.998, 20.856], [7.384, 6.771, 20.848], [4.315, 1.421, 24.891], [1.969, 10.382, 20.737], [3.173, 6.666, 24.466], [0.697, 1.427, 21.15], [4.406, 3.391, 16.587], [1.922, 6.459, 20.722], [8.372, 6.718, 19.059], [3.812, 10.272, 15.998], [8.721, 8.388, 21.018], [0.512, 4.921, 23.364], [2.204, 5.227, 13.591], [1.878, 8.419, 24.835], [6.17, 0.069, 19.07], [1.324, 8.411, 21.178], [8.424, 10.166, 24.467], [7.127, 1.421, 24.846], [4.663, 4.81, 19.62], [1.048, 7.377, 12.23], [4.317, 4.913, 24.886], [0.51, 8.42, 23.36], [5.759, 8.418, 23.367], [8.55, 9.938, 19.021], [3.247, 1.517, 21.014], [5.846, 5.404, 21.117], [0.622, 9.967, 19.21], [5.392, 1.857, 17.503], [8.414, 4.938, 20.961], [8.836, 3.119, 15.923], [9.702, 7.766, 14.386], [3.35, 10.433, 19.109], [9.534, 8.211, 17.205], [3.168, 4.792, 21.024], [4.397, 3.979, 14.706], [9.281, 1.069, 14.401], [10.221, 9.63, 12.198], [0.6, 0.198, 16.244], [0.064, 10.215, 14.19], [9.052, 4.995, 14.895], [6.505, 10.062, 16.17], [6.085, 3.247, 19.671], [0.198, 3.082, 16.272], [4.856, 8.06, 16.714], [0.517, 6.693, 19.292], [2.174, 8.501, 17.391], [2.78, 2.122, 16.672], [1.125, 1.744, 18.501], [8.396, 1.499, 17.47], [1.59, 3.241, 17.488], [6.765, 0.676, 17.472], [0.891, 6.685, 14.124], [3.338, 6.68, 17.05], [0.547, 6.298, 16.007], [7.03, 3.167, 15.698], [8.81, 6.642, 16.244], [2.25, 0.038, 17.306], [6.028, 1.303, 21.288]]}, "structure_after_r2SCAN": {"cell_angstrom": [10.5, 10.5, 30.0], "elements": "O Si Si O O Si Si O O Si O O O O O O Si Si O O O O O Si O O O O O Si O O Si Si Si O O O O O Si O Si O O Si O Si O O O O O O Si Si Si O Si O Si O O O O O Si Si Si O O O O O Hf O O O O O Hf O Hf O Hf O O O O Hf O O O O O Hf O Hf Hf O Hf O O Hf Hf O O O O Hf O O Hf O O Hf Hf O Hf Hf O Hf Hf O O O Hf O O O O Hf O Hf O O Hf Hf O O O O O O U O O O O O O O O U O O O O O O O O O O Al Al U U O O U U O", "tags": "10001001011011011111001100001111101001110010110010011001110010110010011122221221212122121122222112222121121211221221121211111121211221122211111111111111111111111111111111111", "positions_angstrom": [[0.631, 4.241, 10.025], [0.858, 0.258, 6.495], [0.683, 7.931, 6.147], [0.767, 7.976, 7.778], [4.465, 5.473, 12.287], [5.648, 7.048, 6.402], [1.409, 3.101, 6.56], [5.712, 7.8, 11.932], [6.904, 7.275, 5.35], [5.332, 9.706, 15.609], [3.334, 8.623, 12.21], [8.52, 2.298, 8.023], [3.041, 3.239, 12.703], [5.335, 10.383, 11.642], [2.857, 6.079, 7.867], [2.824, 5.091, 16.686], [2.213, 7.933, 11.269], [3.586, 4.615, 13.334], [8.682, 7.77, 11.132], [1.915, 8.985, 10.094], [10.346, 3.455, 6.302], [1.143, 9.414, 5.613], [1.609, 1.108, 13.222], [9.228, 9.289, 11.02], [4.306, 6.373, 5.746], [8.108, 4.556, 6.801], [7.948, 8.412, 7.434], [8.141, 2.042, 5.55], [1.443, 9.186, 14.38], [7.726, 2.655, 9.411], [9.419, 5.336, 11.543], [2.442, 6.556, 10.478], [5.462, 6.313, 11.348], [8.178, 8.204, 5.814], [6.534, 0.08, 10.569], [1.36, 10.481, 8.018], [1.685, 6.778, 5.62], [1.956, 2.095, 10.686], [6.285, 9.474, 9.404], [5.166, 5.646, 17.45], [8.206, 0.493, 6.103], [6.148, 6.028, 7.55], [10.017, 3.904, 11.14], [6.993, 0.261, 7.198], [0.301, 3.223, 12.393], [4.882, 9.06, 12.486], [1.627, 2.932, 8.147], [8.802, 3.104, 6.626], [9.951, 9.443, 9.577], [5.395, 8.51, 7.131], [6.852, 3.969, 9.052], [8.836, 2.943, 10.569], [4.854, 6.337, 9.83], [9.749, 0.4, 6.617], [2.838, 5.842, 6.273], [1.916, 3.336, 9.642], [8.354, 6.252, 10.742], [6.941, 5.707, 11.304], [6.639, 9.308, 7.867], [1.596, 1.596, 5.927], [1.733, 2.393, 12.286], [2.412, 4.269, 5.988], [7.962, 10.267, 11.214], [6.657, 1.557, 9.929], [9.667, 7.594, 5.624], [8.064, 9.692, 5.108], [3.376, 5.806, 9.395], [0.899, 9.18, 8.868], [7.376, 5.182, 8.118], [8.365, 6.03, 9.116], [3.24, 7.304, 15.087], [3.272, 4.216, 9.686], [4.84, 7.228, 22.91], [4.51, 8.977, 24.721], [3.361, 10.728, 24.295], [7.318, 5.478, 24.675], [9.378, 3.618, 19.277], [9.763, 8.981, 24.718], [7.361, 10.731, 22.715], [9.19, 5.419, 17.249], [0.697, 1.978, 23.189], [3.571, 7.09, 19.044], [5.954, 5.477, 23.196], [8.765, 1.732, 20.639], [3.364, 3.727, 24.293], [2.066, 5.483, 24.671], [3.768, 3.683, 18.86], [7.367, 7.222, 22.713], [1.304, 4.75, 18.796], [7.499, 10.598, 20.536], [4.837, 3.728, 22.902], [4.836, 10.731, 22.91], [10.088, 7.231, 22.905], [2.065, 1.978, 24.661], [9.762, 5.483, 24.722], [10.163, 8.949, 19.396], [6.273, 8.948, 21.002], [8.617, 7.228, 24.298], [5.952, 1.98, 23.2], [9.76, 1.974, 24.717], [8.615, 3.729, 24.303], [5.245, 9.304, 14.04], [2.112, 3.732, 22.709], [2.136, 3.689, 20.42], [5.032, 2.051, 19.42], [7.367, 3.728, 22.717], [7.318, 6.831, 15.693], [10.088, 3.732, 22.913], [0.825, 5.435, 21.089], [9.875, 1.692, 18.835], [10.082, 10.728, 22.9], [7.321, 8.978, 24.667], [9.924, 5.562, 19.15], [2.112, 10.725, 22.708], [2.116, 7.228, 22.708], [7.851, 3.558, 20.672], [7.553, 7.338, 20.688], [4.506, 1.982, 24.721], [2.17, 10.993, 20.588], [3.364, 7.227, 24.296], [0.911, 1.999, 21.038], [4.58, 3.9, 16.476], [2.102, 6.958, 20.574], [8.554, 7.367, 18.896], [4.097, 10.73, 15.9], [8.901, 8.936, 20.982], [0.703, 5.482, 23.194], [2.201, 5.402, 13.722], [2.068, 8.98, 24.665], [6.418, 0.63, 18.871], [1.306, 8.966, 20.962], [8.615, 10.727, 24.297], [7.318, 1.982, 24.676], [4.848, 5.346, 19.452], [0.998, 7.47, 12.282], [4.508, 5.474, 24.716], [0.701, 8.982, 23.19], [5.95, 8.979, 23.197], [8.81, 10.415, 18.901], [3.467, 2.086, 20.832], [6.031, 5.969, 20.936], [0.852, 10.582, 19.054], [5.641, 2.373, 17.27], [8.601, 5.502, 20.749], [9.157, 3.776, 15.654], [9.604, 8.275, 14.571], [3.565, 10.984, 18.948], [9.936, 8.725, 17.226], [3.357, 5.31, 20.846], [4.555, 4.277, 14.585], [9.412, 1.437, 14.312], [10.191, 9.772, 12.219], [0.745, 0.666, 16.223], [0.069, 10.475, 14.171], [9.725, 5.517, 14.63], [6.742, 10.377, 16.059], [6.283, 3.798, 19.488], [0.43, 3.573, 16.218], [5.064, 8.414, 16.592], [0.703, 7.214, 19.156], [2.373, 9.034, 17.291], [2.951, 2.58, 16.541], [1.365, 2.343, 18.478], [8.572, 2.028, 17.223], [1.821, 3.754, 17.396], [6.968, 1.171, 17.233], [0.898, 6.936, 14.228], [3.41, 7.17, 16.926], [0.864, 6.907, 16.119], [7.404, 3.829, 15.322], [8.771, 7.511, 16.433], [2.467, 0.563, 17.141], [6.236, 1.852, 21.101]]}, "run_times": ["melt and quench of 2 cells with the learned potential PET-MAD, 64 runs (173 atoms): 2,999 to 6,741 s each on 4 vCPUs (AMD EPYC, Intel Xeon).", "r²SCAN relaxation, 126 runs (173 atoms): 633 to 6,068 s each on 16 vCPUs (AMD EPYC, Intel Xeon).", "HSE06 single point, 4 runs (173 atoms): 687 to 966 s each on 16 vCPUs (AMD EPYC, Intel Xeon)."]}